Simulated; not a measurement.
{"material": "amorphous Sb₃₄Ga₁₉Te₄₇", "family": "selector and phase-change alloys", "design": {"base": "Te", "second": "Sb", "second_percent": 34, "third": "Ga", "third_percent": 19, "fourth": null, "fourth_percent": 0}, "nominal_atomic_percent": {"Ga": 19.0, "Sb": 34.0, "Te": 47.0}, "method": "One cell of this glass, which learned potentials quenched from the melt and DFT then relaxed. One cell's values scatter about the glass's. The melts were cooled under a load, which was chosen to bring six trial glasses near their measured densities. So fast a quench leaves more disorder than a real glass has, and the composition may really crystallise or unmix. The cells were relaxed in r²SCAN+rVV10 at one k-point, without spin, first by VASP and then more tightly by our DFT code, which moved this cell's atoms by up to 0.98 Å. The density, the neighbours, the spectrum and HSE06's levels are our DFT code's, of the cells as it left them. The moduli, the formation energy and any dielectric constant are VASP's, of the cells as VASP had left them. A cell counts as relaxed if no force is over 0.15 eV/Å. A learned potential proposes how the ions follow a strain or a field, and directions in which it slides are pinned. That can leave one cell's modulus a fifth too high. The moduli are Voigt's averages, an upper bound. Neighbours are counted within 0.4 Å of the sum of their covalent radii but not across four-membered rings, and their means are over the atoms. The mean bond length averages each kind of bond's median. The formation energy is from the elements' crystals and molecules, whose runs had their own cutoff and k-meshes, with no correction. The electrons' responses are plain r²SCAN's. The spectrum is our DFT code's, of independent electrons on a 2×2×2 mesh, with the empty bands raised by HSE06's shift. Tauc's line is fitted where α is 100,000 to 400,000 per cm. The index is at 1550 nm, from that spectrum alone. The index leaves out the defects' absorption, below the Tauc gap or under 0.25 eV in r²SCAN. From that cut up to the foot of the range of Tauc's fit, or to 0.2 eV above the cut if that is higher, ε₂ is capped by a curve of Tauc's form, (1 − cut/E)², which is scaled to meet the spectrum there, so that ε₂ falls to zero with no step. That shape is a choice. The cut, and the share of ε₂ that the cap keeps, are the whole glass's. A nearly gapless cell's index can be a fifth from the others'. In plain r²SCAN this cell's gap is 0.63 eV at Γ, but 0.53 eV on the spectrum's mesh, so a gap at Γ overstates its band gap.", "check_against_measurements": {"summary": "Against measurements on chalcogenide films and glasses, this method's mean error, and its root-mean-square error in a change, were: density 3% low and 4% (32 cases, and 1 with no value); Young's modulus 14% low and 20% (32 cases); index 7% high and 11% (18 cases); dielectric constant κ 4% high and 24% (8 cases, and 2 with no value); Tauc gap 22% low and 29% (27 cases). Over amorphous materials of all sorts, they were 1% high and 2% for 50 bond lengths, and 1% high and 13% for 53 coordination numbers. Between like materials the Tauc gap did no better than predicting no change. There were too few cases to judge dielectric constant κ. No formation energy or thermal conductivity was compared. The check didn't have the cap on the spectrum, or our DFT code's relaxation, spectra and levels, so the errors with those are untested.", "properties": {"density": {"bar": "met", "least_change_taken_as_resolved": "10%"}, "Young's modulus": {"bar": "missed, with an error in a change of 20%, against a bar of 13% and 44% for predicting no change", "least_change_taken_as_resolved": "22%"}, "refractive index": {"bar": "missed, with an error in a change of 11%, against a bar of 3.5% and 22% for predicting no change", "least_change_taken_as_resolved": "13%"}, "mean bond length": {"bar": "missed, with an error in a change of 2.7% among films, against a bar of 2% and 22% for predicting no change", "least_change_taken_as_resolved": "4%"}, "mean coordination number": {"bar": "missed, with an error in a change of 13% (15% among films), against a bar of 10% and 69% for predicting no change", "least_change_taken_as_resolved": "17%"}}, "failed": {"Tauc gap, between like materials": "an error in a change of 29%, against a bar of 9% and 24% for predicting no change"}}, "atoms_in_the_cell": {"Ga": 19, "Sb": 35, "Te": 48}, "density_g_per_cm3": 5.698, "youngs_modulus_gpa": null, "mean_coordination": 2.941, "mean_bond_length_angstrom": 2.774, "formation_energy_ev_per_atom": -0.098, "refractive_index": 4.29, "tauc_gap_ev": 0.761, "bulk_modulus_gpa": null, "shear_modulus_gpa": null, "hse06_gap_between_levels_at_gamma_ev": 0.888, "failures": ["It gave no response to a field. As VASP had left it, its gap in r²SCAN is under 0.25 eV on the spectrum's finer mesh, which is too narrow for a finite field, and its response is left out."], "structure_from_the_learned_potential": {"cubic_cell_side_angstrom": 14.955, "positions_angstrom": {"Ga": [[1.763, 4.99, 5.059], [13.446, 3.413, 0.762], [13.649, 7.773, 4.566], [4.328, 1.826, 12.313], [11.037, 0.363, 0.129], [3.585, 5.507, 12.859], [4.935, 14.544, 6.009], [10.876, 14.514, 10.684], [12.672, 11.955, 4.505], [9.935, 4.209, 1.716], [8.191, 8.256, 9.602], [1.823, 0.788, 6.005], [13.53, 14.817, 7.706], [12.795, 2.073, 8.324], [6.891, 0.998, 10.244], [9.36, 4.049, 7.665], [13.393, 2.778, 11.446], [14.23, 10.026, 0.911], [1.37, 2.218, 13.638]], "Sb": [[5.376, 12.409, 1.061], [8.331, 12.166, 12.56], [12.05, 6.419, 9.849], [6.864, 6.677, 2.878], [7.142, 6.32, 13.436], [13.931, 10.148, 9.401], [10.778, 0.886, 4.462], [0.288, 13.341, 1.688], [6.975, 11.021, 6.914], [2.927, 9.745, 8.594], [14.817, 7.524, 10.232], [7.67, 1.255, 1.301], [5.379, 8.528, 14.208], [5.95, 8.655, 8.183], [2.348, 11.401, 6.19], [7.254, 10.351, 0.428], [1.364, 11.577, 10.37], [2.001, 1.997, 2.588], [11.807, 8.396, 7.806], [9.605, 8.436, 5.893], [6.531, 14.021, 13.874], [3.112, 11.034, 14.721], [1.077, 12.953, 13.841], [4.421, 12.932, 12.267], [14.153, 7.026, 13.351], [0.939, 7.72, 7.533], [7.706, 9.394, 3.141], [4.403, 6.99, 1.469], [6.044, 4.614, 9.29], [5.769, 5.932, 6.597], [9.341, 14.087, 6.302], [5.765, 3.055, 5.486], [11.338, 7.858, 12.238], [11.812, 10.532, 11.331], [5.619, 10.918, 4.365]], "Te": [[0.786, 6.693, 3.364], [12.258, 4.577, 2.717], [13.316, 14.466, 5.046], [11.258, 13.616, 13.132], [9.397, 14.053, 1.808], [12.561, 4.44, 13.415], [8.9, 6.567, 0.885], [13.251, 0.886, 1.412], [13.174, 7.693, 0.966], [6.008, 10.861, 11.304], [11.021, 2.137, 10.383], [10.146, 11.647, 5.025], [3.825, 4.018, 3.54], [7.076, 14.321, 4.548], [14.559, 0.734, 12.509], [3.945, 1.826, 7.281], [3.656, 9.052, 5.105], [8.592, 5.69, 5.741], [1.554, 10.621, 2.185], [2.48, 9.214, 11.433], [4.718, 12.559, 7.755], [7.693, 1.968, 7.82], [9.629, 2.597, 14.55], [2.456, 3.563, 11.576], [14.44, 10.624, 13.36], [9.86, 10.288, 9.132], [5.081, 6.724, 11.001], [2.615, 5.428, 7.513], [11.24, 8.325, 3.587], [8.356, 3.015, 3.438], [12.71, 12.042, 1.792], [8.354, 13.768, 10.138], [14.556, 3.704, 9.322], [13.388, 6.16, 6.604], [14.459, 10.258, 5.395], [6.771, 2.725, 12.187], [3.047, 14.314, 4.129], [11.486, 3.18, 6.3], [12.055, 13.053, 8.869], [8.75, 5.464, 9.849], [1.982, 7.29, 14.002], [1.038, 4.021, 0.627], [4.325, 0.073, 10.313], [3.391, 0.748, 14.578], [0.301, 2.691, 4.898], [8.582, 8.569, 12.229], [4.983, 4.63, 14.947], [1.1, 14.153, 7.941]]}}, "structure_relaxed_by_dft": {"cubic_cell_side_angstrom": 15.056, "positions_angstrom": {"Ga": [[1.695, 4.831, 4.88], [13.588, 3.472, 0.839], [13.741, 7.89, 4.577], [4.376, 1.873, 12.502], [11.157, 0.453, 0.112], [3.578, 5.576, 12.902], [4.884, 14.518, 6.032], [10.928, 14.679, 10.821], [12.717, 11.957, 4.523], [10.046, 4.338, 1.794], [8.222, 8.341, 9.846], [1.733, 0.737, 6.019], [13.491, 15.008, 7.765], [12.75, 2.183, 8.386], [6.961, 1.03, 10.419], [9.243, 4.104, 7.682], [13.51, 2.798, 11.581], [14.406, 10.153, 0.735], [1.393, 2.205, 13.764]], "Sb": [[5.379, 12.488, 1.116], [8.396, 12.242, 12.789], [12.162, 6.609, 9.595], [6.136, 7.114, 3.412], [7.362, 6.299, 13.922], [14.11, 10.22, 9.242], [10.864, 0.935, 4.376], [0.348, 13.436, 1.761], [7.095, 11.241, 6.886], [3.564, 8.902, 8.442], [14.932, 7.59, 10.094], [7.782, 1.313, 1.367], [5.579, 8.56, 14.278], [6.412, 8.684, 7.878], [2.554, 11.435, 7.401], [7.295, 10.459, 0.487], [1.427, 11.763, 10.075], [1.997, 1.866, 2.534], [11.77, 8.667, 7.641], [9.508, 8.364, 5.853], [6.579, 14.123, 14.05], [3.169, 11.091, 14.866], [1.273, 13.138, 14.023], [4.526, 13.031, 12.388], [14.209, 7.048, 13.346], [0.922, 7.469, 7.358], [7.667, 9.519, 3.192], [4.181, 7.235, 1.353], [5.975, 4.572, 9.473], [5.483, 5.668, 6.724], [9.366, 14.184, 6.187], [5.754, 2.996, 5.571], [11.513, 7.986, 12.08], [12.054, 10.681, 11.246], [5.553, 11.049, 4.427]], "Te": [[0.792, 6.732, 3.357], [12.411, 4.674, 2.772], [13.346, 14.479, 5.114], [11.362, 13.765, 13.247], [9.596, 14.264, 1.888], [12.739, 4.501, 13.546], [8.838, 6.655, 1.262], [13.358, 0.926, 1.416], [13.186, 7.897, 0.79], [6.149, 10.991, 11.423], [11.091, 2.201, 10.547], [10.148, 11.725, 4.909], [3.836, 3.875, 3.504], [7.031, 14.467, 4.514], [14.659, 0.732, 12.629], [3.93, 1.693, 7.273], [4.027, 8.716, 4.755], [8.392, 5.682, 5.741], [1.565, 10.721, 2.195], [2.777, 9.485, 11.084], [5.006, 12.768, 8.077], [7.708, 1.926, 7.963], [9.727, 2.689, 14.713], [2.487, 3.552, 11.688], [14.748, 10.852, 13.309], [9.928, 10.32, 9.174], [5.107, 6.755, 11.095], [2.441, 5.057, 7.403], [11.27, 8.269, 3.635], [8.515, 3.007, 3.508], [12.879, 12.139, 1.76], [8.407, 13.897, 10.359], [14.572, 3.768, 9.434], [13.561, 6.134, 6.535], [14.631, 10.331, 5.232], [6.828, 2.719, 12.396], [2.929, 14.152, 4.323], [11.38, 3.242, 6.384], [11.967, 13.248, 8.892], [8.674, 5.507, 9.891], [1.889, 7.216, 14.043], [1.112, 3.978, 0.711], [4.389, 0.14, 10.487], [3.447, 0.769, 14.734], [0.229, 2.572, 4.74], [8.75, 8.599, 12.425], [4.944, 4.798, 0.027], [0.972, 14.683, 8.229]]}}, "structure_as_vasp_had_left_it": {"cubic_cell_side_angstrom": 15.05, "positions_angstrom": {"Ga": [[1.771, 4.993, 5.037], [13.568, 3.487, 0.776], [13.776, 7.902, 4.603], [4.35, 1.83, 12.439], [11.095, 0.375, 0.1], [3.591, 5.504, 12.906], [5.028, 14.592, 6.084], [10.94, 14.637, 10.801], [12.7, 12.013, 4.581], [10.048, 4.259, 1.695], [8.307, 8.254, 9.571], [1.824, 0.782, 6.156], [13.568, 14.927, 7.8], [12.835, 2.11, 8.372], [6.964, 1.027, 10.372], [9.334, 4.026, 7.666], [13.612, 2.801, 11.491], [14.258, 10.154, 0.887], [1.397, 2.176, 13.784]], "Sb": [[5.381, 12.477, 1.137], [8.33, 12.187, 12.729], [12.091, 6.501, 9.768], [6.837, 6.704, 2.87], [7.174, 6.394, 13.534], [14.052, 10.041, 9.42], [10.879, 0.86, 4.503], [0.286, 13.485, 1.731], [7.083, 11.028, 7.024], [3.113, 9.625, 8.761], [14.914, 7.413, 10.222], [7.717, 1.31, 1.278], [5.434, 8.635, 14.221], [6.132, 8.585, 8.095], [2.429, 11.7, 6.509], [7.28, 10.419, 0.453], [1.293, 11.524, 10.369], [1.972, 1.919, 2.643], [11.858, 8.451, 7.667], [9.537, 8.422, 5.881], [6.524, 14.077, 14.003], [3.119, 11.068, 14.926], [1.185, 13.048, 13.983], [4.447, 13.009, 12.337], [14.204, 7.203, 13.38], [1.076, 7.758, 7.595], [7.779, 9.399, 3.164], [4.423, 7.142, 1.412], [6.072, 4.622, 9.307], [5.771, 5.839, 6.514], [9.355, 14.143, 6.318], [5.784, 2.991, 5.358], [11.376, 7.932, 12.18], [11.893, 10.603, 11.26], [5.774, 11.055, 4.417]], "Te": [[0.827, 6.773, 3.402], [12.37, 4.655, 2.732], [13.382, 14.527, 5.139], [11.307, 13.678, 13.224], [9.465, 14.204, 1.811], [12.852, 4.557, 13.448], [8.943, 6.635, 0.926], [13.299, 0.939, 1.384], [13.178, 7.814, 0.913], [6.065, 10.964, 11.314], [11.162, 2.175, 10.518], [10.146, 11.72, 5.009], [3.833, 3.983, 3.524], [7.118, 14.509, 4.52], [14.649, 0.726, 12.628], [4.023, 1.796, 7.28], [3.627, 9.41, 5.15], [8.641, 5.678, 5.698], [1.461, 10.75, 2.243], [2.505, 9.295, 11.576], [4.83, 12.657, 7.898], [7.722, 1.926, 7.913], [9.705, 2.62, 14.617], [2.44, 3.524, 11.689], [14.514, 10.813, 13.462], [9.895, 10.345, 9.143], [5.114, 6.74, 11.078], [2.686, 5.408, 7.474], [11.34, 8.461, 3.633], [8.475, 3.039, 3.416], [12.786, 12.191, 1.866], [8.4, 13.888, 10.32], [14.679, 3.717, 9.312], [13.404, 6.201, 6.515], [14.569, 10.39, 5.413], [6.77, 2.778, 12.294], [2.961, 14.08, 4.428], [11.469, 3.146, 6.334], [11.984, 13.192, 8.876], [8.809, 5.449, 9.859], [1.885, 7.085, 14.173], [1.125, 3.971, 0.754], [4.394, 0.111, 10.412], [3.448, 0.734, 14.692], [0.321, 2.657, 4.907], [8.602, 8.615, 12.213], [4.961, 4.704, 0.016], [1.05, 14.431, 8.202]]}}, "electronic_dielectric_constant": null, "notes_on_the_results": {"why_null": "Values of youngs_modulus_gpa, bulk_modulus_gpa and shear_modulus_gpa that aren't known to be sound are left out."}, "run_times": ["melt and quench on a learned NEP in LAMMPS, and an anneal on PET-MAD-S 1.6, 6 runs (98 to 102 atoms): 1,170 to 1,525 s each on 4 vCPUs (AMD EPYC).", "r²SCAN+rVV10 relaxation in our DFT code, 6 runs (98 to 102 atoms): 52 to 216 s each on 8 vCPUs (AMD EPYC, Intel Xeon).", "r²SCAN optical spectrum and HSE06 levels in our DFT code, 6 runs (98 to 102 atoms): 132 to 276 s each on 16 vCPUs (AMD EPYC, Intel Xeon)."]}